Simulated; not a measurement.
{"formula": "Ba4BiInO8", "space_group": "Cmmm", "property": "Bader charges", "method": {"name": "r²SCAN, with Bader's analysis of the density", "program": "our DFT code", "known_error": "In our tests on over 100 crystals, our DFT code's and VASP's mean charges of an element differed by 0.01 e in the median, and by about 0.3 e at most, in perchlorates, where our DFT code's match a calculation with all the electrons."}, "notes": ["Sites are numbered by element in the order of the structure's list, and are given only where an element's atoms differ by 0.05 e or more.", "A Bader charge is not an oxidation state: in a salt it's usually smaller, and in an alloy it also counts how the atoms share the space.", "Our own script averages the atoms' charges, and gives any maximum of the density on a bond between two like atoms of a non-metal or metalloid to those atoms.", "The values leave out spin–orbit coupling.", "The remaining notes are on the crystal's structure and ground state.", "The gap of an oxide of Zn, Cd, In or tetravalent Sn in r²SCAN is often half the real one."], "values": {"mean_charges_e": {"Ba": 1.56, "Bi": 2.54, "In": 1.93, "O": -1.34}, "charges_of_unlike_sites_e": {"O1": -1.32, "O2": -1.4, "O3": -1.32}, "mean_basin_volumes_Å3": {"Ba": 24.4, "Bi": 11.9, "In": 11.2, "O": 15.1}}, "structure": {"cell": {"a": 6.022, "b": 13.324, "c": 6.026}, "sites": [["Ba", "4i", 0, 0.3556, 0], ["Ba", "4j", 0, 0.1472, 0.5], ["Bi", "2a", 0, 0, 0], ["In", "2c", 0.5, 0, 0.5], ["O", "4i", 0, 0.1596, 0], ["O", "4j", 0, 0.3395, 0.5], ["O", "8o", 0.2465, 0, 0.2436]], "relaxed_in": "r²SCAN", "starting_structure": "a calculated one, made by putting other elements into a structure from the Materials Project or the Crystallography Open Database and relaxing it with the learned potential PET-OMat"}, "ground_state": {"method": "r²SCAN", "program": "our DFT code", "energy_above_hull_meV_per_atom": 0, "magnetic_order": "none"}, "run_times": {"this_property": ["Our DFT code, r²SCAN single point with Bader charges (14 atoms, 144 k-points): 21 s on 4 vCPUs (AMD EPYC)."]}}